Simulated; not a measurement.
{"material": "Pnma HfSi(210) on P4/mmm TiAlN₂(001) [rock salt (100)]", "family": "joints between two conductors", "design": {"substrate": "TiAlN2", "film": "HfSi", "fit": 1}, "method": "One abrupt interface between two stoichiometric slabs in vacuum, at 0 K, with the film strained to the substrate. Indices are on the axes of each space group's standard setting. Each crystal was relaxed beforehand in r²SCAN+rVV10 in VASP. The learned potential PET-MAD ranked its faces and endings, and with D3 chose the arrangement, and but for magnetic metals and some other magnets set the film's thinning and inner displacements and each slab's far face, which DFT holds as they are. r²SCAN+rVV10 in our DFT code (PAW, 480 eV, dipole correction) relaxed up to 6 Å on each side of the interface, and the same atoms of each slab alone, for up to three pairs of endings. The values are those of the pair with the highest work of separation less the cost of its two cuts, which is the potential's less what the bare slabs gain in DFT.", "check_against_measurements": {"summary": "The works were compared with published values for 30 pairs. The 6 pairs of solid elements, whose values rest on estimated surface energies, were 0.27 J/m² off (root mean square), but the 24 of a metal on a carbide, nitride or boride, mostly measured as liquid drops and then raised by 28% (the median by which the solid metals' calculated surface energies exceed their liquids' measured surface tensions), were 1.3 J/m² too high on average, and their differences hardly beat predicting none (1.15 against 1.26 J/m²). The work functions of 41 faces, nearly all of elements, were 0.31 eV off, and 0.11 eV too low on average. Works between other compounds, and the distance, are unchecked. About a fifth of the library was added after this comparison: most of its magnets, ordered alloys and semimetals, every crystal of over 24 atoms, and those with Pr, Nd or a noble gas.", "properties": {"work of separation": {"bar": "missed, with an error in a change of 1.18 J/m², against a bar of 0.45 and 1.44 for predicting no change", "least_change_taken_as_resolved": "1.45 J/m²"}, "contact potential": {"bar": "missed, with an error in a change of 0.41 eV, against a bar of 0.30 and 0.82 for predicting no change", "least_change_taken_as_resolved": "0.45 eV"}}}, "warnings": ["Under this face, TiAlN₂'s ordered cell has planes with unlike shares of Al and Ti, where a random alloy's are alike. So its bare levels and the values belong to this ordering and ending, and needn't be the alloy's.", "TiAlN₂ is a small ordered cell, which stands for a crystal whose mixed atoms are usually disordered.", "Nothing tests how far the two crystals would react in time, or whether this interface could be grown. Other faces, endings or oxygen contents can give very different values."], "substrate": {"formula": "TiAlN2", "space_group": "P4/mmm", "lattice_lengths_A": [2.923, 2.923, 4.207], "face": "(001)", "cells_in_the_ending": 1, "outer_planes_before_relaxing": "TiN, AlN at 2.1 Å", "on_the_relaxed_bare_face": "each element's outermost atom lies at a depth of 0.0 Å for N, 0.0 Å for Ti and 2.1 Å for Al", "bare_work_function_eV": 1.68}, "film": {"formula": "HfSi", "space_group": "Pnma", "lattice_lengths_A": [6.853, 3.761, 5.218], "face": "(210)", "cells_in_the_ending": 1, "outer_planes_before_relaxing": "Hf₂Si₂, Hf₂Si₂ at 0.8 Å, Hf₂Si₂ at 2.6 Å", "on_the_relaxed_bare_face": "each element's outermost atom lies at a depth of 0.0 Å for Si and 0.4 Å for Hf", "note": "The lattice lengths are the unstrained crystal's, and the bare levels the strained film's.", "bare_work_function_eV": 4.21}, "fit": "2 cells of HfSi(210) on 13 of TiAlN₂(001), with [001] along [320], in 111.1 Å² and 236 atoms; the film is strained by +3.6% and +1.0% in the plane and −0.5% along its normal", "values": {"work_of_separation_J_per_m2": 2.27, "shortest_distance_across_A": 2.38, "contact_potential_eV": 2.53}, "standard_errors": {}, "definitions": {"work_of_separation_J_per_m2": "The energy to part the interface into two relaxed slabs, with the film still strained.", "shortest_distance_across_A": "The shortest distance between an atom of the substrate and one of the film.", "contact_potential_eV": "The film's work function less the substrate's, on the bare faces that join."}, "search": ["the learned potential PET-MAD, with D3's dispersion, relaxed 32 placings of 2 pairs of endings, and has a work of separation of 2.29 J/m² for this one", "TiAlN₂ ends, before relaxing and in one cell of its face, in TiN, AlN at 2.1 Å", "HfSi ends, before relaxing and in one cell of its face, in Hf₂Si₂, Hf₂Si₂ at 0.8 Å, Hf₂Si₂ at 2.6 Å", "TiAlN₂'s indices are on its ordered cell's axes, and its (001) is the (100) face of its parent rock salt"], "other_endings": ["in the same DFT with TiAlN₂ ending in AlN, TiN at 2.1 Å, which ranks 0.72 J/m² behind: contact potential +1.60 eV and work of separation 1.55 J/m², with a bare work function of 2.61 eV for TiAlN₂ and Si–N nearest across (its joined cell's furthest atom, of Al, moved 0.34 Å)"], "bonding": "shortest distance across 2.38 Å (Hf–N, the film's atom first); contacts within 1.17 times their covalent radii and 0.7 Å of both atoms' shortest: Hf–N 4.5 per nm² at 2.38–2.63 Å, Si–Ti 9.9 per nm² at 2.40–3.16 Å, Hf–Ti 14.4 per nm² at 2.84–3.38 Å", "structure": {"cell_A": [[-8.77, -5.847, 0.0], [5.847, -8.77, 0.0], [0.0, 0.0, 38.4]], "symbols": "Al N Ti N Al N Ti N Al N Ti N Al N Ti N Al N Ti N Al N Ti N Al N Ti N Al N Ti N Al N Ti N Al N Ti N Al N Ti N Al N Ti N Al N Ti N Al N Ti N Al N Ti N Al N Ti N Al N Ti N Al N Ti N Al N Ti N Al N Ti N Al N Ti N Al N Ti N Al N Ti N Al N Ti N Al N Ti N Al N Ti N Al N Ti N Al N Ti N Al N Ti N Al N Ti N Al N Ti N Al N Ti N Al N Ti N Al N Ti N Al N Ti N Al N Ti N Al N Ti N Al N Ti N Al N Ti N Si Si Hf Hf Hf Hf Si Si Si Si Hf Hf Hf Hf Si Si Si Si Hf Hf Hf Hf Si Si Si Si Hf Hf Hf Hf Si Si Si Si Hf Hf Hf Hf Si Si Si Si Hf Hf Hf Hf Si Si Si Si Hf Hf Hf Hf Si Si Si Si Hf Hf Hf Hf Si Si Si Si Hf Hf Hf Hf Si Si Si Si Hf Hf Hf Hf Si Si", "substrate_atoms": 156, "positions_from_the_learned_potential_A": [[-5.85, -8.77, 7.43], [-4.39, -7.31, 7.34], [-4.39, -7.31, 9.5], [-5.85, -8.77, 9.51], [-5.85, -8.77, 11.58], [-4.39, -7.31, 11.58], [-4.41, -7.32, 13.69], [-5.86, -8.77, 13.64], [-5.87, -8.78, 15.87], [-4.43, -7.33, 15.75], [-4.32, -7.31, 17.93], [-5.8, -8.81, 17.92], [-5.85, -5.84, 7.43], [-4.39, -4.38, 7.34], [-4.39, -4.39, 9.5], [-5.85, -5.85, 9.51], [-5.85, -5.85, 11.58], [-4.39, -4.39, 11.58], [-4.4, -4.39, 13.68], [-5.85, -5.86, 13.64], [-5.86, -5.86, 15.84], [-4.42, -4.4, 15.72], [-4.35, -4.4, 17.87], [-5.82, -5.84, 17.94], [-2.92, -11.69, 7.43], [-1.47, -10.23, 7.34], [-1.46, -10.23, 9.5], [-2.92, -11.69, 9.51], [-2.92, -11.69, 11.58], [-1.46, -10.23, 11.58], [-1.46, -10.25, 13.67], [-2.92, -11.7, 13.65], [-2.91, -11.72, 15.72], [-1.45, -10.27, 15.7], [-1.4, -10.25, 17.87], [-2.88, -11.7, 17.62], [-2.92, -8.77, 7.43], [-1.47, -7.31, 7.34], [-1.46, -7.31, 9.5], [-2.92, -8.77, 9.51], [-2.92, -8.77, 11.58], [-1.46, -7.31, 11.58], [-1.46, -7.3, 13.67], [-2.93, -8.77, 13.65], [-2.93, -8.78, 15.74], [-1.46, -7.29, 15.69], [-1.5, -7.4, 17.84], [-2.9, -8.81, 17.68], [-2.92, -5.84, 7.43], [-1.47, -4.38, 7.34], [-1.46, -4.39, 9.5], [-2.92, -5.85, 9.51], [-2.92, -5.85, 11.58], [-1.46, -4.39, 11.58], [-1.45, -4.38, 13.68], [-2.93, -5.85, 13.64], [-2.93, -5.85, 15.71], [-1.44, -4.39, 15.72], [-1.54, -4.38, 17.93], [-2.93, -5.89, 17.59], [-2.92, -2.92, 7.43], [-1.47, -1.46, 7.34], [-1.46, -1.46, 9.5], [-2.92, -2.92, 9.51], [-2.92, -2.92, 11.58], [-1.46, -1.46, 11.58], [-1.44, -1.46, 13.68], [-2.91, -2.93, 13.65], [-2.9, -2.92, 15.72], [-1.41, -1.44, 15.74], [-1.51, -1.46, 17.92], [-2.92, -2.89, 17.63], [-0.0, -11.69, 7.43], [1.46, -10.23, 7.34], [1.46, -10.23, 9.5], [-0.0, -11.69, 9.51], [-0.0, -11.69, 11.58], [1.46, -10.23, 11.58], [1.47, -10.24, 13.66], [-0.0, -11.7, 13.63], [0.0, -11.72, 15.78], [1.46, -10.25, 15.67], [1.51, -10.14, 17.76], [0.07, -11.67, 17.84], [-0.0, -8.77, 7.43], [1.46, -7.31, 7.34], [1.46, -7.31, 9.5], [-0.0, -8.77, 9.51], [0.0, -8.77, 11.58], [1.46, -7.31, 11.58], [1.46, -7.28, 13.67], [0.0, -8.77, 13.62], [0.0, -8.76, 15.65], [1.44, -7.25, 15.7], [1.43, -7.31, 17.87], [-0.01, -8.77, 17.51], [-0.0, -5.84, 7.43], [1.46, -4.38, 7.34], [1.46, -4.39, 9.5], [-0.0, -5.85, 9.51], [-0.0, -5.85, 11.58], [1.46, -4.39, 11.58], [1.46, -4.38, 13.68], [-0.0, -5.84, 13.63], [-0.0, -5.81, 15.82], [1.45, -4.37, 15.76], [1.41, -4.39, 18.2], [-0.06, -5.86, 17.91], [-0.0, -2.92, 7.43], [-7.31, -7.31, 7.34], [-7.31, -7.31, 9.5], [-0.0, -2.92, 9.51], [-0.0, -2.92, 11.58], [-7.31, -7.31, 11.58], [-7.3, -7.31, 13.69], [0.01, -2.92, 13.65], [0.02, -2.93, 15.82], [-7.29, -7.3, 15.8], [-7.28, -7.3, 18.01], [-0.03, -2.94, 17.74], [-2.92, -14.61, 7.43], [-1.47, -13.15, 7.34], [-1.46, -13.16, 9.5], [5.85, -8.77, 9.51], [0.0, 0.0, 11.58], [-1.46, -13.16, 11.58], [-1.45, -13.18, 13.68], [-8.76, -5.85, 13.64], [-8.74, -5.84, 15.86], [-1.43, -13.19, 15.77], [-1.44, -13.09, 18.07], [-2.94, -14.58, 17.93], [2.92, -8.77, 7.43], [4.38, -7.31, 7.34], [4.38, -7.31, 9.5], [2.92, -8.77, 9.51], [2.92, -8.77, 11.58], [4.39, -7.31, 11.58], [4.4, -7.31, 13.68], [2.93, -8.77, 13.65], [2.95, -8.75, 15.7], [4.4, -7.31, 15.72], [4.33, -7.27, 17.89], [2.93, -8.75, 17.61], [2.92, -5.84, 7.43], [-4.39, -10.23, 7.34], [-4.39, -10.23, 9.5], [2.92, -5.85, 9.51], [2.92, -5.85, 11.58], [-4.39, -10.23, 11.58], [-4.4, -10.23, 13.68], [2.92, -5.84, 13.64], [2.89, -5.82, 15.78], [-4.42, -10.23, 15.72], [-4.33, -10.28, 17.85], [2.86, -5.85, 17.75], [1.47, -4.96, 31.06], [3.47, -9.96, 31.06], [-0.97, -3.52, 30.67], [3.07, -7.16, 30.67], [-4.71, -9.8, 30.22], [0.08, -0.28, 30.22], [1.64, -2.61, 30.35], [-3.16, -12.14, 30.35], [-0.05, -2.54, 28.43], [1.81, -7.63, 28.43], [3.32, -9.96, 28.29], [1.52, -4.84, 28.29], [-6.23, -7.45, 27.79], [4.34, -6.74, 27.79], [0.1, -0.24, 27.59], [-4.76, -9.81, 27.6], [4.18, -8.98, 25.93], [0.3, -5.27, 25.92], [1.77, -7.62, 25.77], [-0.06, -2.5, 25.77], [-1.97, -13.87, 25.26], [2.78, -4.37, 25.26], [4.39, -6.65, 25.1], [-6.34, -7.45, 25.1], [2.63, -6.65, 23.41], [-1.32, -2.92, 23.46], [0.2, -5.28, 23.26], [4.21, -8.92, 23.24], [-3.53, -11.53, 22.77], [1.19, -2.06, 22.86], [2.82, -4.33, 22.61], [-2.03, -13.89, 22.58], [1.11, -4.29, 20.89], [3.0, -9.43, 20.72], [-1.3, -2.93, 20.86], [2.64, -6.61, 20.74], [-5.24, -9.02, 20.3], [5.52, -8.55, 20.26], [1.18, -1.93, 20.37], [-3.73, -11.46, 20.14], [-2.92, -7.89, 31.06], [-0.92, -12.89, 31.06], [-5.36, -6.45, 30.67], [-1.31, -10.08, 30.67], [-0.33, -6.88, 30.22], [-4.31, -3.2, 30.22], [-2.75, -5.53, 30.35], [1.22, -9.22, 30.35], [-4.44, -5.46, 28.43], [-2.58, -10.55, 28.43], [-1.06, -12.89, 28.29], [-2.87, -7.76, 28.29], [-1.84, -4.53, 27.79], [-0.05, -9.67, 27.79], [-4.28, -3.16, 27.59], [-0.37, -6.89, 27.6], [-0.2, -11.91, 25.93], [-4.09, -8.19, 25.92], [-2.61, -10.54, 25.77], [-4.44, -5.43, 25.77], [2.41, -10.94, 25.26], [-1.6, -7.29, 25.26], [0.0, -9.58, 25.1], [-1.96, -4.52, 25.1], [-1.77, -9.53, 23.43], [-5.69, -5.83, 23.36], [-4.19, -8.15, 23.22], [-0.19, -11.83, 23.2], [0.86, -8.62, 22.71], [-3.19, -4.97, 22.75], [-1.58, -7.24, 22.58], [2.35, -10.95, 22.56], [-3.31, -7.15, 20.69], [-1.53, -12.27, 20.77], [-5.73, -5.8, 20.53], [-1.85, -9.46, 20.81], [-0.55, -6.21, 20.28], [0.88, -11.37, 20.28], [-3.09, -4.77, 20.13], [0.64, -8.66, 19.98]], "relaxed_positions_A": [[-5.85, -8.77, 7.43], [-4.39, -7.31, 7.34], [-4.39, -7.31, 9.5], [-5.85, -8.77, 9.51], [-5.85, -8.77, 11.58], [-4.39, -7.31, 11.58], [-4.41, -7.32, 13.7], [-5.86, -8.77, 13.63], [-5.86, -8.79, 15.94], [-4.43, -7.34, 15.77], [-4.33, -7.3, 18.06], [-5.8, -8.8, 17.95], [-5.85, -5.84, 7.43], [-4.39, -4.38, 7.34], [-4.39, -4.39, 9.5], [-5.85, -5.85, 9.51], [-5.85, -5.85, 11.58], [-4.39, -4.39, 11.58], [-4.4, -4.39, 13.69], [-5.85, -5.86, 13.64], [-5.85, -5.86, 15.87], [-4.42, -4.39, 15.74], [-4.34, -4.39, 17.95], [-5.82, -5.84, 17.96], [-2.92, -11.69, 7.43], [-1.47, -10.23, 7.34], [-1.46, -10.23, 9.5], [-2.92, -11.69, 9.51], [-2.92, -11.69, 11.58], [-1.46, -10.23, 11.58], [-1.46, -10.25, 13.68], [-2.92, -11.7, 13.66], [-2.91, -11.71, 15.77], [-1.46, -10.26, 15.71], [-1.41, -10.27, 17.97], [-2.86, -11.71, 17.65], [-2.92, -8.77, 7.43], [-1.47, -7.31, 7.34], [-1.46, -7.31, 9.5], [-2.92, -8.77, 9.51], [-2.92, -8.77, 11.58], [-1.46, -7.31, 11.58], [-1.47, -7.3, 13.68], [-2.93, -8.78, 13.66], [-2.95, -8.8, 15.78], [-1.45, -7.29, 15.71], [-1.5, -7.39, 17.86], [-2.9, -8.8, 17.72], [-2.92, -5.84, 7.43], [-1.47, -4.38, 7.34], [-1.46, -4.39, 9.5], [-2.92, -5.85, 9.51], [-2.92, -5.85, 11.58], [-1.46, -4.39, 11.58], [-1.44, -4.39, 13.69], [-2.93, -5.85, 13.66], [-2.93, -5.85, 15.74], [-1.43, -4.39, 15.74], [-1.54, -4.37, 18.01], [-2.92, -5.89, 17.61], [-2.92, -2.92, 7.43], [-1.47, -1.46, 7.34], [-1.46, -1.46, 9.5], [-2.92, -2.92, 9.51], [-2.92, -2.92, 11.58], [-1.46, -1.46, 11.58], [-1.43, -1.45, 13.7], [-2.91, -2.93, 13.66], [-2.89, -2.92, 15.75], [-1.41, -1.44, 15.75], [-1.51, -1.47, 18.05], [-2.91, -2.89, 17.65], [-0.0, -11.69, 7.43], [1.46, -10.23, 7.34], [1.46, -10.23, 9.5], [-0.0, -11.69, 9.51], [0.0, -11.69, 11.58], [1.46, -10.23, 11.58], [1.47, -10.25, 13.68], [-0.0, -11.7, 13.63], [0.01, -11.71, 15.83], [1.46, -10.26, 15.7], [1.49, -10.14, 17.85], [0.07, -11.66, 17.88], [-0.0, -8.77, 7.43], [1.46, -7.31, 7.34], [1.46, -7.31, 9.5], [-0.0, -8.77, 9.51], [0.0, -8.77, 11.58], [1.46, -7.31, 11.58], [1.47, -7.28, 13.69], [0.0, -8.77, 13.64], [-0.01, -8.77, 15.68], [1.45, -7.25, 15.73], [1.41, -7.32, 17.95], [-0.03, -8.78, 17.54], [-0.0, -5.84, 7.43], [1.46, -4.38, 7.34], [1.46, -4.39, 9.5], [-0.0, -5.85, 9.51], [0.0, -5.85, 11.58], [1.46, -4.39, 11.58], [1.47, -4.38, 13.69], [0.0, -5.84, 13.62], [0.0, -5.81, 15.87], [1.46, -4.39, 15.79], [1.42, -4.39, 18.31], [-0.07, -5.86, 17.95], [-0.0, -2.92, 7.43], [-7.31, -7.31, 7.34], [-7.31, -7.31, 9.5], [-0.0, -2.92, 9.51], [0.0, -2.92, 11.58], [-7.31, -7.31, 11.58], [-7.3, -7.31, 13.7], [0.01, -2.92, 13.65], [0.02, -2.93, 15.86], [-7.29, -7.3, 15.81], [-7.28, -7.29, 18.07], [-0.01, -2.93, 17.77], [-2.92, -14.61, 7.43], [-1.47, -13.15, 7.34], [-1.46, -13.16, 9.5], [5.85, -8.77, 9.51], [0.0, 0.0, 11.58], [-1.46, -13.16, 11.58], [-1.45, -13.18, 13.69], [-8.76, -5.85, 13.63], [-8.75, -5.85, 15.91], [-1.43, -13.2, 15.79], [-1.43, -13.1, 18.15], [-2.94, -14.58, 17.95], [2.92, -8.77, 7.43], [4.38, -7.31, 7.34], [4.38, -7.31, 9.5], [2.92, -8.77, 9.51], [2.92, -8.77, 11.58], [4.39, -7.31, 11.58], [4.39, -7.31, 13.69], [2.93, -8.77, 13.66], [2.96, -8.76, 15.76], [4.4, -7.31, 15.75], [4.35, -7.25, 17.96], [2.92, -8.75, 17.67], [2.92, -5.84, 7.43], [-4.39, -10.23, 7.34], [-4.39, -10.23, 9.5], [2.92, -5.85, 9.51], [2.92, -5.85, 11.58], [-4.39, -10.23, 11.58], [-4.41, -10.23, 13.69], [2.93, -5.84, 13.64], [2.89, -5.82, 15.85], [-4.42, -10.24, 15.76], [-4.33, -10.28, 18.0], [2.86, -5.87, 17.87], [1.46, -4.98, 31.13], [3.47, -9.98, 31.13], [-0.98, -3.54, 30.74], [3.07, -7.17, 30.74], [-4.71, -9.82, 30.29], [0.07, -0.29, 30.29], [1.64, -2.62, 30.42], [-3.17, -12.16, 30.42], [-0.06, -2.55, 28.49], [1.81, -7.65, 28.49], [3.32, -9.98, 28.36], [1.51, -4.85, 28.36], [-6.23, -7.47, 27.86], [4.33, -6.76, 27.86], [0.1, -0.25, 27.66], [-4.76, -9.83, 27.66], [4.18, -9.0, 26.0], [0.3, -5.28, 25.99], [1.77, -7.64, 25.83], [-0.06, -2.52, 25.83], [-1.98, -13.88, 25.33], [2.78, -4.38, 25.33], [4.38, -6.67, 25.16], [-6.34, -7.46, 25.17], [2.61, -6.64, 23.47], [-1.33, -2.9, 23.52], [0.19, -5.26, 23.33], [4.18, -8.9, 23.31], [-3.56, -11.52, 22.83], [1.16, -2.03, 22.92], [2.8, -4.29, 22.67], [-2.07, -13.86, 22.63], [1.04, -4.25, 20.95], [2.96, -9.36, 20.75], [-1.37, -2.86, 20.93], [2.64, -6.51, 20.78], [-5.32, -8.96, 20.36], [5.49, -8.52, 20.29], [1.14, -1.89, 20.4], [-3.73, -11.4, 20.21], [-2.92, -7.9, 31.13], [-0.92, -12.9, 31.13], [-5.36, -6.46, 30.74], [-1.32, -10.1, 30.74], [-0.33, -6.89, 30.29], [-4.31, -3.22, 30.29], [-2.75, -5.54, 30.42], [1.22, -9.23, 30.42], [-4.44, -5.48, 28.49], [-2.58, -10.57, 28.49], [-1.06, -12.9, 28.36], [-2.87, -7.77, 28.36], [-1.85, -4.54, 27.86], [-0.05, -9.68, 27.86], [-4.28, -3.18, 27.66], [-0.38, -6.9, 27.66], [-0.2, -11.92, 26.0], [-4.09, -8.21, 25.99], [-2.62, -10.56, 25.83], [-4.44, -5.44, 25.83], [2.41, -10.96, 25.33], [-1.61, -7.3, 25.33], [-0.0, -9.59, 25.16], [-1.96, -4.54, 25.17], [-1.79, -9.54, 23.48], [-5.7, -5.81, 23.43], [-4.2, -8.13, 23.29], [-0.2, -11.83, 23.26], [0.82, -8.58, 22.79], [-3.21, -4.93, 22.83], [-1.61, -7.2, 22.63], [2.31, -10.91, 22.63], [-3.34, -7.13, 20.74], [-1.54, -12.25, 20.79], [-5.75, -5.79, 20.6], [-1.87, -9.42, 20.85], [-0.59, -6.2, 20.32], [0.87, -11.34, 20.36], [-3.13, -4.73, 20.18], [0.66, -8.63, 20.05]], "largest_force_eV_per_A": 0.076}, "run_times": ["structure search with the learned potential PET-MAD and D3 (236 atoms): 424 s on 16 vCPUs (AMD EPYC).", "r²SCAN+rVV10 relaxation of a slab in our DFT code, 5 runs (80 to 236 atoms): 93 to 677 s each on 16 vCPUs (AMD EPYC, Intel Xeon).", "r²SCAN+rVV10 single point of a slab in our DFT code, 2 runs (236 atoms): 547 to 712 s each on 60 vCPUs (Intel Xeon).", "r²SCAN+rVV10 single point of a slab in our DFT code, 3 runs (80 to 156 atoms): 282 to 317 s each on 16 vCPUs (Intel Xeon)."]}